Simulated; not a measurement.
{"formula": "C10H18O4", "space_group": "P2_1/c", "property": "band gap", "method": {"name": "HSE06, without phonons or spin–orbit coupling, but for the values that name the coupling", "program": "dft", "known_error": "In our tests on crystals of molecules or rare-gas atoms, HSE06's gap was 2 to 4.6 eV narrower than our G₀W₀'s and 3.8 narrower than one measured band gap, though 0.3 above one edge of absorption."}, "notes": ["HSE06's band edges were sought on its k-mesh, at points where the ground state's bands lie at or near their edges, and where its own levels pointed to a narrower gap. So a place that symmetry doesn't fix is usually taken from those bands, and is only rough.", "Coordinates of k are in the reciprocal axes of the conventional cell."], "structure": {"cell": {"a": 10.75, "b": 4.937, "c": 9.461, "beta": 95.96}, "sites": [["C", "4e", 0.0281, 0.0455, 0.4333], ["C", "4e", 0.1483, 0.6031, 0.9108], ["C", "4e", 0.2088, 0.5089, 0.7808], ["C", "4e", 0.3214, 0.683, 0.7584], ["C", "4e", 0.3953, 0.5938, 0.6414], ["H", "4e", 0.0406, 0.5156, 0.1597], ["H", "4e", 0.0468, 0.2641, 0.4398], ["H", "4e", 0.1298, 0.6784, 0.4029], ["H", "4e", 0.1413, 0.5148, 0.6858], ["H", "4e", 0.2156, 0.5743, 1.0047], ["H", "4e", 0.2381, 0.2024, 0.2952], ["H", "4e", 0.2947, 0.6056, 0.2368], ["H", "4e", 0.3872, 0.6889, 0.8546], ["H", "4e", 0.4565, 0.185, 0.95], ["O", "4e", 0.3684, 0.1039, 0.065], ["O", "4e", 0.4921, 0.749, 0.1275]], "relaxed_in": "r²SCAN+rVV10", "starting_structure": "a measured one from the Crystallography Open Database"}, "values": {"band_gap_eV": 6.97, "gap_type": "direct", "valence_top_at": "near k = (0.5, 0.36, 0)", "conduction_bottom_at": "near k = (0.5, 0.36, 0)", "least_direct_gap_eV": 6.97, "band_gap_with_spin_orbit_eV": 6.97}, "ground_state": {"method": "r²SCAN+rVV10", "program": "dft", "energy_above_hull_meV_per_atom": 78, "band_gap_eV": 5.67, "magnetic_order": "none"}, "notes_on_the_results": {"notes": ["The valence bands are as high at the zone-boundary point k = (0.5, 0.5, 0), to within 0.01 eV.", "Spin–orbit coupling doesn't change the gap in r²SCAN on this structure, and so is taken not to change HSE06's.", "The remaining notes are on the crystal's structure and ground state.", "Its volume ends 7% smaller than in the measured structure from which it began. The calculation leaves out thermal and zero-point expansion."]}, "run_times": {"this_property": ["HSE06 single point with band energies (64 atoms, 12 k-points, bands at 6 k-points): 44 s on 16 vCPUs (Intel Xeon).", "r²SCAN single point, 2 runs (64 atoms): 6 s (24 k-points) and 16 s (80 k-points) on 16 vCPUs (Intel Xeon).", "r²SCAN single point with band energies, 3 runs (64 atoms, 24 k-points): from 14 s (bands at 25 k-points) to 25 s (bands at 72 k-points) on 16 vCPUs (Intel Xeon), summing to 60 s.", "r²SCAN+SOC single point with band energies (64 atoms, 24 k-points, with a search for the band edges over many further k-points): 30 s on 16 vCPUs (Intel Xeon).", "Together these used 42 vCPU-minutes.", "Of these, the runs added for a study of the band edges with spin–orbit coupling (methods run: r²SCAN, r²SCAN+SOC) used 30 vCPU-minutes.", "A calculation may also rest on runs that weren't added for it."]}}